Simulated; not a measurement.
{"series": "dissociative adsorption, as the site's atoms change (reaction: BH₃(g) → BH₂* + H*; crystal: Si; face: (001)-2×1 with rebonded SB steps; cover of the other sites: H; site: two neighbouring rebonded atoms at a step's foot)", "what_changes": "the site's atoms", "about": "These values are gathered from the members' own records, and the series may have further members that aren't given here. A pair of members is compared in the methods that have both. The methods disagree on it if two put it in opposite orders, each by more than any stated margin, and it's otherwise too close to tell if one is within that margin. Signs are counted likewise. A percentage is null where the mean size is within the margin. Agreement between methods doesn't show that they're right.", "quantities": [{"quantity": "the largest rise on the whole way from the reactants to the products, any desorption included, in eV", "methods_and_checks": ["Plane-wave PAW DFT on slabs in the DFT code, with no zero-point terms. A learned potential proposed the structures, r²SCAN+rVV10 converged them, and any other method is a single point on those. This sort of step missed our check against measurements. Against 3 measured activation energies of hydrides' and HCl's sticking on Si(001) and Ge(001), with zero-point terms added and the lowest of our mechanisms for each, r²SCAN+rVV10 was off by 0.33 eV on average (98% of their mean size), and too low in each. On the same structures the error was 0.26 eV (77%) in HSE06-D3(BJ), 0.21 eV (62%) in rev-vdW-DF2, 0.19 eV (57%) in RPBE. An apparent activation energy of sticking is only a rough measure of the saddle's energy from the gas. RPBE has no dispersion term, so can put a state that dispersion binds, as it does a large adsorbed molecule, far too high. The methods' agreement is therefore also counted without it."], "members": [{"member": "at two neighbouring rebonded atoms at a step's foot (bare Ge and bare Ge)", "note": "Its own record lists a doubt. Its path starts with one bond already parted, for which no saddle was located. In its lowest product a fragment is also bonded to a further atom of the surface, and other members may have missed such a form.", "r²SCAN+rVV10": 0.02, "HSE06-D3(BJ)": 0.01, "rev-vdW-DF2": 0.06, "RPBE": 0.07}, {"member": "at two neighbouring rebonded atoms at a step's foot (bare Si and bare Ge)", "note": "No saddle was found. Its own record lists a doubt. In its lowest product a fragment is also bonded to a further atom of the surface, and other members may have missed such a form.", "r²SCAN+rVV10": 0.0}, {"member": "at two neighbouring rebonded atoms at a step's foot (bare Si and bare Si)", "note": "No saddle was found. Its own record lists a doubt. In its lowest product a bond of the surface's own has opened. In its lowest product a fragment is also bonded to a further atom of the surface, and other members may have missed such a form.", "r²SCAN+rVV10": 0.0}]}, {"quantity": "the reaction energy, in eV", "methods_and_checks": ["Plane-wave PAW DFT on slabs in the DFT code, with no zero-point terms. A learned potential proposed the structures, r²SCAN+rVV10 converged them, and any other method is a single point on those. This sort of step missed our check against measurements. Against 3 measured activation energies of hydrides' and HCl's sticking on Si(001) and Ge(001), with zero-point terms added and the lowest of our mechanisms for each, r²SCAN+rVV10 was off by 0.33 eV on average (98% of their mean size), and too low in each. On the same structures the error was 0.26 eV (77%) in HSE06-D3(BJ), 0.21 eV (62%) in rev-vdW-DF2, 0.19 eV (57%) in RPBE. An apparent activation energy of sticking is only a rough measure of the saddle's energy from the gas. RPBE has no dispersion term, so can put a state that dispersion binds, as it does a large adsorbed molecule, far too high. The methods' agreement is therefore also counted without it."], "members": [{"member": "at two neighbouring rebonded atoms at a step's foot (bare Ge and bare Ge)", "note": "Its own record lists a doubt. In its lowest product a fragment is also bonded to a further atom of the surface, and other members may have missed such a form.", "r²SCAN+rVV10": -2.62, "HSE06-D3(BJ)": -2.69, "rev-vdW-DF2": -2.48, "RPBE": -2.06}, {"member": "at two neighbouring rebonded atoms at a step's foot (bare Si and bare Ge)", "note": "Its own record lists a doubt. In its lowest product a fragment is also bonded to a further atom of the surface, and other members may have missed such a form.", "r²SCAN+rVV10": -2.93, "HSE06-D3(BJ)": -2.99, "rev-vdW-DF2": -2.84, "RPBE": -2.42}, {"member": "at two neighbouring rebonded atoms at a step's foot (bare Si and bare Si)", "note": "Its own record lists a doubt. In its lowest product a bond of the surface's own has opened. In its lowest product a fragment is also bonded to a further atom of the surface, and other members may have missed such a form.", "r²SCAN+rVV10": -3.08, "HSE06-D3(BJ)": -3.14, "rev-vdW-DF2": -3.05, "RPBE": -2.6, "ωB97M-V": -3.27}], "agreement": {"margin": 0.03, "all methods but RPBE": {"on_each_member's_sign": {"agree": 3, "disagree": 0}, "on_each_pair's_order": {"agree": 3, "disagree": 0}}, "all methods": {"on_each_member's_sign": {"agree": 3, "disagree": 0}, "on_each_pair's_order": {"agree": 3, "disagree": 0}}, "HSE06-D3(BJ) against r²SCAN+rVV10": {"on_each_member's_sign": {"agree": 3, "disagree": 0}, "on_each_pair's_order": {"agree": 3, "disagree": 0}, "mean_difference": -0.0633, "mean_absolute_difference_as_percent_of_the_mean_size": 2.2, "mean_absolute_difference_in_changes_between_members_as_percent_of_their_mean_size": 2.2}, "rev-vdW-DF2 against r²SCAN+rVV10": {"on_each_member's_sign": {"agree": 3, "disagree": 0}, "on_each_pair's_order": {"agree": 3, "disagree": 0}, "mean_difference": 0.0867, "mean_absolute_difference_as_percent_of_the_mean_size": 3.0, "mean_absolute_difference_in_changes_between_members_as_percent_of_their_mean_size": 23.9}, "RPBE against r²SCAN+rVV10": {"on_each_member's_sign": {"agree": 3, "disagree": 0}, "on_each_pair's_order": {"agree": 3, "disagree": 0}, "mean_difference": 0.517, "mean_absolute_difference_as_percent_of_the_mean_size": 18.0, "mean_absolute_difference_in_changes_between_members_as_percent_of_their_mean_size": 17.4}}}]}